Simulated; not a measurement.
{"formula": "La2Rh2Ga", "space_group": "Cmce", "property": "shifts of the vibrations at Γ with pressure", "method": {"name": "harmonic modes at Γ, from force constants by perturbation theory in r²SCAN, in cells with 2% less and more volume, with the shape and atoms relaxed", "program": "The DFT code, with our own scripts for the modes and their slopes", "known_error": "In our only test on a metal, Sb, the slope was nearly twice the measured one, while in 14 insulators without moments, half of 62 measured slopes, all under 10 cm⁻¹ per GPa, were met within 0.4."}, "notes": ["A Grüneisen parameter is −d ln ν/d ln V, and a slope is that times the frequency over the bulk modulus, both at zero pressure and 0 K.", "Under 50 cm⁻¹ neither a Grüneisen parameter nor a slope counts as a value, since a small error in the forces can change them much.", "In our tests, two codes' Grüneisen parameters differed by up to 0.15 for lines above 170 cm⁻¹, and mostly by up to 0.4 for those from 90 to 150, and none under 90 was compared. For a line near 90 cm⁻¹ that pressure softens fast, they were −5.9 and −4.4.", "In our tests on 20 non-magnetic metals in r²SCAN, 1.5 times the k-points along each axis changed the highest line's Grüneisen parameter by 3% or less in 18, and by 10 and 14% in the other two.", "The k-points can move a metal's low modes far: in our tests a denser mesh raised one by half in one metal, and made a large imaginary one real in another.", "Wavevectors q are in the reciprocal axes of the conventional cell. After ≡ comes the shortest equivalent one."], "caution": "Some of these results are doubtful; see the notes after them.", "structure": {"cell": {"a": 5.98, "b": 10.151, "c": 7.257}, "sites": [["La", "8f", 0, 0.1613, 0.4086], ["Rh", "8e", 0.25, 0.4014, 0.25], ["Ga", "4a", 0, 0, 0]], "relaxed_in": "r²SCAN", "starting_structure": "a calculated one from the Open Quantum Materials Database"}, "values": {"highest_mode_slope_cm-1_per_GPa": 3.5, "highest_mode_gruneisen_parameter": 1.2, "least_gruneisen_parameter_of_modes_from_50_cm-1": -0.7, "modes": [{"frequency_cm-1": 43, "symmetry": "B3g", "allowed_in": "Raman", "gruneisen_parameter": null, "slope_cm-1_per_GPa": null, "kinetic_energy_and_motion": "La 58%, Rh 42%"}, {"frequency_cm-1": 59, "symmetry": "B1u", "allowed_in": "infrared", "gruneisen_parameter": 4.8, "slope_cm-1_per_GPa": 3.5, "kinetic_energy_and_motion": "La 94%"}, {"frequency_cm-1": 62, "symmetry": "B1g", "allowed_in": "Raman", "gruneisen_parameter": 1.8, "slope_cm-1_per_GPa": 1.4, "kinetic_energy_and_motion": "Rh 92%"}, {"frequency_cm-1": 65, "symmetry": "B2u", "allowed_in": "infrared", "gruneisen_parameter": 1.6, "slope_cm-1_per_GPa": 1.3, "kinetic_energy_and_motion": "Ga 46%, Rh 41%"}, {"frequency_cm-1": 71, "symmetry": "B1u", "allowed_in": "infrared", "gruneisen_parameter": 1.6, "slope_cm-1_per_GPa": 1.4, "kinetic_energy_and_motion": "Ga 47%, Rh 31%, La 22%"}, {"frequency_cm-1": 74, "symmetry": "Au", "allowed_in": "neither Raman nor infrared", "gruneisen_parameter": 2.2, "slope_cm-1_per_GPa": 2.0, "kinetic_energy_and_motion": "La 60%, Rh 29%"}, {"frequency_cm-1": 78, "symmetry": "B3u", "allowed_in": "infrared", "gruneisen_parameter": 2.3, "slope_cm-1_per_GPa": 2.2, "kinetic_energy_and_motion": "Rh 67%, La 32%"}, {"frequency_cm-1": 80, "symmetry": "Ag", "allowed_in": "Raman", "gruneisen_parameter": -0.2, "slope_cm-1_per_GPa": -0.2, "kinetic_energy_and_motion": "Rh 83%, La 17%"}, {"frequency_cm-1": 86, "symmetry": "B2g", "allowed_in": "Raman", "gruneisen_parameter": 2.8, "slope_cm-1_per_GPa": 3.0, "kinetic_energy_and_motion": "Rh 98%"}, {"frequency_cm-1": 88, "symmetry": "B3u", "allowed_in": "infrared", "gruneisen_parameter": 1.5, "slope_cm-1_per_GPa": 1.6, "kinetic_energy_and_motion": "Rh 59%, Ga 25%, La 16%"}, {"frequency_cm-1": 89, "symmetry": "Ag", "allowed_in": "Raman", "gruneisen_parameter": 0.0, "slope_cm-1_per_GPa": 0.0, "kinetic_energy_and_motion": "La 99%"}, {"frequency_cm-1": 91, "symmetry": "B3g", "allowed_in": "Raman", "gruneisen_parameter": 2.0, "slope_cm-1_per_GPa": 2.3, "kinetic_energy_and_motion": "La 89%"}, {"frequency_cm-1": 92, "symmetry": "B1g", "allowed_in": "Raman", "gruneisen_parameter": 0.5, "slope_cm-1_per_GPa": 0.6, "kinetic_energy_and_motion": "La 92%"}, {"frequency_cm-1": 92, "symmetry": "B1u", "allowed_in": "infrared", "gruneisen_parameter": -0.7, "slope_cm-1_per_GPa": -0.7, "kinetic_energy_and_motion": "Ga 53%, La 31%, Rh 16%"}, {"frequency_cm-1": 96, "symmetry": "B2u", "allowed_in": "infrared", "gruneisen_parameter": 2.3, "slope_cm-1_per_GPa": 2.7, "kinetic_energy_and_motion": "La 69%, Ga 17%"}, {"frequency_cm-1": 97, "symmetry": "Au", "allowed_in": "neither Raman nor infrared", "gruneisen_parameter": 0.7, "slope_cm-1_per_GPa": 0.8, "kinetic_energy_and_motion": "Rh 65%, La 35%"}, {"frequency_cm-1": 110, "symmetry": "Ag", "allowed_in": "Raman", "gruneisen_parameter": 2.5, "slope_cm-1_per_GPa": 3.4, "kinetic_energy_and_motion": "La 83%, Rh 17%"}, {"frequency_cm-1": 111, "symmetry": "B1u", "allowed_in": "infrared", "gruneisen_parameter": 2.2, "slope_cm-1_per_GPa": 3.0, "kinetic_energy_and_motion": "Rh 76%, Ga 22%"}, {"frequency_cm-1": 112, "symmetry": "B2u", "allowed_in": "infrared", "gruneisen_parameter": 0.3, "slope_cm-1_per_GPa": 0.5, "kinetic_energy_and_motion": "La 63%, Ga 33%"}, {"frequency_cm-1": 114, "symmetry": "B3g", "allowed_in": "Raman", "gruneisen_parameter": 0.6, "slope_cm-1_per_GPa": 0.9, "kinetic_energy_and_motion": "Rh 55%, La 45%"}, {"frequency_cm-1": 116, "symmetry": "B1g", "allowed_in": "Raman", "gruneisen_parameter": 1.0, "slope_cm-1_per_GPa": 1.5, "kinetic_energy_and_motion": "Rh 100%"}, {"frequency_cm-1": 122, "symmetry": "B2g", "allowed_in": "Raman", "gruneisen_parameter": 0.5, "slope_cm-1_per_GPa": 0.8, "kinetic_energy_and_motion": "La 98%"}, {"frequency_cm-1": 156, "symmetry": "B3g", "allowed_in": "Raman", "gruneisen_parameter": 1.9, "slope_cm-1_per_GPa": 3.6, "kinetic_energy_and_motion": "Rh 92%"}, {"frequency_cm-1": 169, "symmetry": "Au", "allowed_in": "neither Raman nor infrared", "gruneisen_parameter": 1.0, "slope_cm-1_per_GPa": 2.1, "kinetic_energy_and_motion": "Ga 88%"}, {"frequency_cm-1": 189, "symmetry": "B3u", "allowed_in": "infrared", "gruneisen_parameter": 0.83, "slope_cm-1_per_GPa": 1.9, "kinetic_energy_and_motion": "Ga 62%, Rh 37%"}, {"frequency_cm-1": 214, "symmetry": "B2u", "allowed_in": "infrared", "gruneisen_parameter": 1.11, "slope_cm-1_per_GPa": 3.0, "kinetic_energy_and_motion": "Ga 91%"}, {"frequency_cm-1": 235, "symmetry": "B1u", "allowed_in": "infrared", "gruneisen_parameter": 1.2, "slope_cm-1_per_GPa": 3.5, "kinetic_energy_and_motion": "Ga 63%, Rh 37%"}], "bulk_modulus_GPa": 81, "percent_change_of_axes_for_1_percent_of_volume": {"a": 0.31, "b": 1.08, "c": -0.4}}, "ground_state": {"method": "r²SCAN", "program": "dft", "energy_above_hull_meV_per_atom": 20, "magnetic_order": "none"}, "notes_on_the_results": {"notes": ["If it's really a metal, free electrons largely hide the infrared lines.", "Its harmonic spectrum, by frozen waves, has a mode of 16i cm⁻¹ at the zone-boundary point q = (1, 0, 0) ≡ (0, 1, 0), so the crystal may distort at 0 K, and all of this is for the undistorted structure.", "The remaining notes are on the crystal's structure and ground state.", "Another structure of this formula, one from Alexandria in space group C2/c, lies 18 meV per atom below the crystal."]}, "run_times": {"this_property": ["r²SCAN relaxation in a fixed cell, 8 runs (10 atoms, 480 k-points): from 14 s to 40 s (both of those: 3 steps) on 16 vCPUs, summing to 4.0 min.", "r²SCAN DFPT Γ-point phonons with their ground state, 3 runs (10 atoms, 480 k-points): 22 to 39 min each on 16 vCPUs, summing to 99 min.", "Together these used 27 vCPU-hours."]}}